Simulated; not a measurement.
{"formula": "Mg2Ru2As", "space_group": "P4/mbm", "property": "electric field gradients and quadrupole couplings", "method": {"name": "r²SCAN", "program": "dft", "known_error": "In our tests on 74 crystals, 83 quadrupole couplings of various elements lay typically 10% from the measured ones, and within 25% four times in five, though small ones can be far off."}, "notes": ["The gradients are for atoms at rest. Vzz is the tensor's principal value of largest size. A coupling is the size of eQVzz/h, for the isotope's tabulated quadrupole moment Q (Stone, IAEA, INDC(NDS)-0833, 2021)."], "caution": "Some of these results are doubtful; see the notes after them.", "structure": {"cell": {"a": 6.197, "c": 4.313}, "sites": [["Mg", "4g", 0.1631, 0.6631, 0], ["Ru", "4h", 0.3545, 0.8545, 0.5], ["As", "2b", 0, 0, 0.5]], "relaxed_in": "r²SCAN", "starting_structure": "a calculated one from the Alexandria database"}, "values": {"sites": {"Mg": {"Vzz_1e21_V_per_m2": 2.44, "asymmetry": 0.28, "isotope": "25Mg", "quadrupole_coupling_size_MHz": 11.8, "highest_NQR_line_MHz": 3.47}, "Ru": {"Vzz_1e21_V_per_m2": -1.77, "asymmetry": 0.41, "isotope": "101Ru", "quadrupole_coupling_size_MHz": 19.7, "highest_NQR_line_MHz": 5.74}, "As": {"Vzz_1e21_V_per_m2": 23.6, "asymmetry": 0.0, "Vzz_axis": "along c", "isotope": "75As", "quadrupole_coupling_size_MHz": 178, "highest_NQR_line_MHz": 88.9}}}, "ground_state": {"method": "r²SCAN", "program": "dft", "energy_above_hull_meV_per_atom": 124, "magnetic_order": "none"}, "notes_on_the_results": {"notes": ["By Löwdin's projections, As's p orbital along the axis of Vzz holds 1.19 electrons, and the two across it 1.26 each on average. These counts move charge from anions to cations, so they compare only between sites with like neighbours, and to about 0.03 electron. In our tests an imbalance of under 0.2 electron followed the gradient poorly.", "At Mg and Ru, a coarser mesh of k-points may change the gradient by up to a quarter, or by 0.04 × 10²¹ V/m² where it is small."]}, "run_times": {"this_property": ["r²SCAN single point with electric field gradients (10 atoms, 2,420 k-points): 22 s on 16 vCPUs (Intel Xeon).", "r²SCAN single point with electric field gradients (10 atoms, 1,152 k-points): 31 s on 4 vCPUs (AMD EPYC).", "r²SCAN single point (10 atoms, 512 k-points): 28 s on 4 vCPUs (AMD EPYC).", "Together these used 9.8 vCPU-minutes."]}}